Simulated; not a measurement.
{"formula": "ScZrN2", "space_group": "R-3m", "property": "phonon-limited electrical resistivity", "method": {"name": "Harmonic phonons and their coupling to the electrons by linear response in r²SCAN, without spin–orbit coupling, and then the Boltzmann equation, whose result our own script scales to the converged plasma energy", "program": "dft", "known_error": "In our tests it gave 0.35 to 1.6 times the measured resistivities of 37 compounds, and typically 0.85 times."}, "notes": ["The mesh of phonons stands for a supercell 13 Å wide. The electrons' smearing of 0.4 eV, with which the phonons were calculated, can hide a weak charge-density wave. For the sums over the Fermi surface, the phonons and their coupling were interpolated onto a much denser mesh.", "The resistivity that is given without an axis is the inverse of the conductivity's mean over directions, the mean free path is a mean too, and the plasma energy a root mean square.", "In our tests on 20 superconductors, λ in r²SCAN was typically 1.5 times the value inferred from experiment."], "values": {"resistivity_300K_microohm_cm": 13, "resistivity_by_axis_300K_microohm_cm": {"a": 13, "c": 14}, "resistivity_rise_300K_percent_per_K": 0.48, "resistivity_77K_microohm_cm": 0.74, "resistivity_of_8nm_wire_along_best_of_three_axes_300K_microohm_cm": 26, "current_weighted_mean_free_path_300K_nm": 8.0, "drude_lifetime_300K_fs": 8.5, "electronic_thermal_conductivity_by_wiedemann_franz_300K_W_per_m_K": 54, "plasma_energy_eV": 6.5, "plasma_energy_by_axis_eV": {"a": 6.7, "c": 6.3}, "root_mean_square_fermi_speed_1e6_m_per_s": 0.89, "states_of_both_spins_at_fermi_level_per_eV_per_atom": 0.24, "electron_phonon_coupling_lambda": 0.54, "transport_electron_phonon_coupling": 0.66, "phonon_energy_below_which_half_of_the_transport_coupling_lies_meV": 38, "phonon_energy_below_which_half_of_the_resistivity_at_77K_lies_meV": 24}, "structure": {"cell": {"a": 3.21, "c": 15.741}, "sites": [["Sc", "3a", 0, 0, 0], ["Zr", "3b", 0, 0, 0.5], ["N", "6c", 0, 0, 0.2501]], "relaxed_in": "r²SCAN", "starting_structure": "a calculated one from the Alexandria database"}, "ground_state": {"method": "r²SCAN", "program": "dft", "energy_above_hull_meV_per_atom": 11, "magnetic_order": "none"}, "notes_on_the_results": {"notes": ["In μΩ cm, the resistivity is 1207 times the transport coupling, λ_tr, over the square of the plasma energy in eV, times 0.79 for how fully 300 K excites the phonons, and times 0.91 for the rest: the current favours the states that scatter least, and the bands change within kT of the Fermi level. The rise with temperature and the value at 77 K are by Ziman's formula, which at 77 K lay 10 to 80% above the full Boltzmann equation in our tests.", "The wire is a square one along a, the best of three directions at right angles, whose walls scatter every electron diffusely. Wires in other directions may differ: in our two tests on cubic metals, they gave up to 7% more in NiAl, and about twice as much in ReO₃.", "The mean free path isn't scaled to the converged plasma energy, and its convergence with the mesh for the Fermi surface wasn't checked. With an eighth of the points on the mesh for the Fermi surface, the resistivity comes out 2% higher, and changes by up to 2% along single directions, and the wire's differs by 4%. The density of states on the mesh for the Fermi surface is 6% above the converged one, so λ is probably about as much too high. The figure that is given for the states at the Fermi level is the converged one, and not the mesh's. The phonons' own mesh wasn't refined.", "The remaining notes are on the crystal's structure and ground state.", "The crystal lies 11 meV per atom above another structure of this formula, one from OQMD in space group P4/mmm."]}, "run_times": {"this_property": ["r²SCAN single point (4 atoms, 196 k-points): 2 s on 4 vCPUs (Intel Xeon 6975P-C).", "r²SCAN relaxation (4 atoms, 864 k-points, 2 steps): 8 s on 16 vCPUs (Intel Xeon).", "r²SCAN relaxation (4 atoms, 5,324 k-points, 4 steps): 16 s on 4 vCPUs (AMD EPYC 9R45).", "r²SCAN DFPT electron–phonon coupling with its ground state, Boltzmann resistivity and Eliashberg equations (4 atoms, 864 k-points, 32-point q-mesh, 16,384-point fine k- and q-mesh): 21 min on 16 vCPUs (AMD EPYC).", "Together these used 5.5 vCPU-hours."]}}